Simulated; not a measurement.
{"formula": "NbV5Mo4", "space_group": "P4/mmm", "property": "Bader charges", "method": {"name": "r²SCAN, with Bader's analysis of the density", "program": "our DFT code", "known_error": "In our tests on over 100 crystals, our DFT code's and VASP's mean charges of an element differed by 0.01 e in the median, and by about 0.3 e at most, in perchlorates, where our DFT code's match a calculation with all the electrons."}, "notes": ["Sites are numbered by element in the order of the structure's list, and are given only where an element's atoms differ by 0.05 e or more.", "A Bader charge is not an oxidation state: in a salt it's usually smaller, and in an alloy it also counts how the atoms share the space.", "Our own script averages the atoms' charges, and gives any maximum of the density on a bond between two like atoms of a non-metal or metalloid to those atoms.", "Electrons between the atoms, as in an electride, count as an atom's unless the density has a maximum there."], "values": {"mean_charges_e": {"Nb": -0.08, "V": 0.55, "Mo": -0.67}, "charges_of_unlike_sites_e": {"V1": 0.64, "V2": 0.41, "V3": 0.64}, "mean_basin_volumes_Å3": {"Nb": 17.6, "V": 11.2, "Mo": 18.0}}, "structure": {"cell": {"a": 3.069, "c": 15.462}, "sites": [["Nb", "1a", 0, 0, 0], ["V", "1d", 0.5, 0.5, 0.5], ["V", "2h", 0.5, 0.5, 0.1081], ["V", "2h", 0.5, 0.5, 0.3034], ["Mo", "2g", 0, 0, 0.2031], ["Mo", "2g", 0, 0, 0.4014]], "relaxed_in": "r²SCAN", "starting_structure": "a calculated one from the Alexandria database"}, "ground_state": {"method": "r²SCAN", "program": "our DFT code", "energy_above_hull_meV_per_atom": 28, "magnetic_order": "none"}, "run_times": {"this_property": ["Our DFT code, r²SCAN single point with Bader charges (10 atoms, 576 k-points): 30 s on 4 vCPUs (AMD EPYC)."]}}